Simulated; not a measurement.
{"formula": "TlAgSe2", "space_group": "P6_3/mcm", "property": "relaxed structure and ground state", "method": {"name": "revPBE+D3", "program": "dft", "in_general": "The crystal is relaxed with density functional theory in a plane-wave PAW code, using revPBE+D3, with spin. That is revPBE, a GGA functional, with the D3(BJ) correction for dispersion forces. DFT starts from a learned potential's guess (PET-MAD or PET-OMat) where that lies near the starting structure, and from the starting structure too where the guess goes far. A few collinear magnetic orders are tried wherever a moment survives, and the relaxation keeps the starting symmetry unless such an order lowers it. All this is at 0 K, for perfectly ordered crystals, without zero-point energy, spin–orbit coupling or a Hubbard U."}, "caution": "Some of these results are doubtful; see the notes after them.", "structure": {"cell": {"a": 10.176, "c": 7.501}, "sites": [["Tl", "2a", 0, 0, 0.25], ["Tl", "4c", "1/3", "2/3", 0.25], ["Ag", "6g", 0.3559, 0, 0.25], ["Se", "12i", 0.2059, 0.4118, 0]], "relaxed_in": "revPBE+D3", "starting_structure": "a measured one from the Crystallography Open Database", "before_relaxation": {"space_group": "P-31m", "cell": {"a": 9.7, "c": 8.25}, "sites": [["Tl", "2e", 0, 0, 0.242], ["Tl", "4h", "1/3", "2/3", 0.242], ["Ag", "6k", 0.35, 0, 0.242], ["Se", "6i", 0.142, 0.858, 0], ["Se", "6j", 0.142, 0.858, 0.5]]}}, "values": {"volume_Å3_per_atom": 28.03, "density_g_per_cm3": 6.96, "formation_energy_eV_per_atom": 0.203, "band_gap_eV": 0.0, "magnetic_order": "none"}, "measured": ["The calculation began from the structure of COD 1509541 (Kristallografiya 10 199 1965)."], "notes_on_the_results": {"notes": ["Relaxed TlAgSe₂: space group P6_3/mcm, 24 atoms in the primitive cell, 28.03 Å³ per atom, 6.96 g/cm³", "The crystal began in space group P-31m with 24 atoms in the primitive cell, and ended within 0.03 Å of this higher symmetry.", "Neighbours: Tl1 has 3 Ag at 3.62 Å and 2 Tl at 3.75 Å. Tl2 has 6 Se at 2.93 Å and 3 Ag at 3.28 Å [TlSe₆ trigonal prism]. Ag has 4 Se at 2.65 Å and 3 Tl (2 at 3.28 and 1 at 3.62 Å) [AgSe₄, all to one side, with angles of 86, 90 and 159°]. Se has 2 Ag at 2.65 Å (159° apart) and 2 Tl at 2.93 Å.", "DFT ends in this structure from the starting structure. From a learned potential's guess it ends instead in another form, with space group P6_3/mcm and 27.35 Å³ per atom, which is 14 meV per atom lower.", "Written out, that form is {\"group\": \"P6_3/mcm\", \"cell\": {\"a\": 10.041, \"c\": 7.518}, \"sites\": [[\"Tl\", \"2a\", 0, 0, 0.25], [\"Tl\", \"4c\", \"1/3\", \"2/3\", 0.25], [\"Ag\", \"6g\", 0.2952, 0, 0.25], [\"Se\", \"12i\", 0.2028, 0.4056, 0]]}", "Neighbours in that form: Tl1 has 3 Ag at 2.96 Å and 2 Tl at 3.76 Å. Tl2 has 6 Se at 2.95 Å and 3 Ag at 3.55 Å [TlSe₆ trigonal prism]. Ag has 4 Se at 2.58 Å and 3 Tl (1 at 2.96 and 2 at 3.55 Å) [AgSe₄, flat, with angles of 86, 94 and 176°]. Se has 2 Ag at 2.58 Å (136° apart) and 2 Tl at 2.95 Å.", "What follows is of the first structure, and not of that form.", "Formation energy: 0.203 eV per atom, from hcp Tl (space group P6_3/mmc), fcc Ag (space group Fm-3m) and trigonal Se (space group P3_121).", "D3's coefficients for Tl aren't steady in this crystal. As its lengths go from 85% to 102%, their change moves D3's energy by 62 meV per atom, by the program s-dftd3. In our tests of HSE06+D3, crystals in which it moved by over 8 meV per atom typically came out 2% larger in volume than in r²SCAN+rVV10, and others 3% smaller. So this cell and its energy may be false.", "Magnetism: no moments. No lower state came from starting with parallel or opposed spins.", "Band gap (revPBE+D3): none, so it is a metal. The density of states at the Fermi level, averaged over about 0.1 eV, is 0.52 per eV per atom."], "on_the_method": {"caveats": ["D3's coefficients for Tl aren't steady in this crystal. As its lengths go from 85% to 102%, their change moves D3's energy by 62 meV per atom, by the program s-dftd3. In our tests of HSE06+D3, crystals in which it moved by over 8 meV per atom typically came out 2% larger in volume than in r²SCAN+rVV10, and others 3% smaller. So this cell and its energy may be false.", "D3's coefficients change steeply with this crystal's size, which may have given it a false cell, energy, modulus or magnetic order.", "This structure dates from 1965 and is probably wrong: it has flat rings of six Se, and most of its Tl has no bond to Se."]}}, "run_times": {"this_calculation": ["The learned potential PET-MAD, first guess at the structure, which DFT may not use (24 atoms): 13 s on 4 vCPUs (AMD EPYC).", "revPBE+D3 single point, 6 runs (24 atoms): from 29 s (48 k-points, light settings) to 63 s (24 k-points, spin-polarised) on 4 vCPUs (Intel Xeon), summing to 4.0 min.", "revPBE+D3 single point, 18 runs (spin-polarised, light settings): from 10 s (24 atoms, 80 k-points) to 58 s (48 atoms, 24 k-points) on 16 vCPUs (AMD EPYC), summing to 6.2 min.", "revPBE+D3 relaxation, 6 runs (24 atoms): from 14 s (36 k-points, 6 steps) to 35 s (36 k-points, 16 steps) on 16 vCPUs (AMD EPYC), summing to 2.1 min.", "revPBE+D3 single point with band energies (24 atoms, 96 k-points, bands at 55 k-points): 16 s on 16 vCPUs (AMD EPYC).", "s-dftd3, D3 dispersion energies at several volumes (24 atoms): 1 s on 4 vCPUs (AMD EPYC).", "Together these used 2.6 vCPU-hours."]}}